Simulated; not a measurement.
{"formula": "Nb5Ga3", "space_group": "I4/mcm", "property": "relaxed structure and ground state", "method": {"name": "MS2", "program": "VASP 6.6.1", "in_general": "The crystal is relaxed with density functional theory in VASP, a plane-wave PAW code, using MS2, a meta-GGA functional, with spin. DFT starts from a learned potential's guess (PET-MAD or PET-OMat) where that lies near the starting structure, and from the starting structure too where the guess goes far. A few collinear magnetic orders are tried wherever a moment survives, and the relaxation keeps the starting symmetry unless such an order lowers it. All this is at 0 K, for perfectly ordered crystals, without zero-point energy, spin–orbit coupling, a Hubbard U or long-range dispersion forces. VASP gives the energies, forces and stresses, and our own optimiser moves the atoms and the cell, with the stress corrected for the finite cutoff. In our tests, runs on one structure settled in states up to 0.17 eV per atom apart, and volumes were up to 8% too small."}, "values": {"volume_Å3_per_atom": 16.6, "density_g_per_cm3": 8.43, "formation_energy_eV_per_atom": -0.415, "band_gap_eV": 0.0, "magnetic_order": "none"}, "structure": {"cell": {"a": 10.272, "c": 5.033}, "sites": [["Nb", "4b", 0, 0.5, 0.25], ["Nb", "16k", 0.0765, 0.2208, 0], ["Ga", "4a", 0, 0, 0.25], ["Ga", "8h", 0.165, 0.665, 0]], "relaxed_in": "MS2", "starting_structure": "a calculated one from the Alexandria database", "before_relaxation": {"space_group": "I4/mcm", "cell": {"a": 10.311, "c": 5.068}, "sites": [["Nb", "4b", 0, 0.5, 0.25], ["Nb", "16k", 0.0754, 0.2207, 0], ["Ga", "4a", 0, 0, 0.25], ["Ga", "8h", 0.1652, 0.6652, 0]]}}, "notes_on_the_results": {"notes": ["Relaxed Nb₅Ga₃: space group I4/mcm, 16 atoms in the primitive cell, 16.60 Å³ per atom, 8.43 g/cm³", "Neighbours: Nb1 has 10 Nb (2 at 2.52 and 8 at 3.23 Å) and 4 Ga at 2.71 Å. Nb2 has 6 Ga at 2.71 to 2.92 Å and 9 Nb at 2.95 to 3.39 Å. Ga1 has 2 Ga at 2.52 Å and 8 Nb at 2.71 Å. Ga2 has 10 Nb at 2.71 to 2.92 Å.", "Formation energy: −0.415 eV per atom, from bcc Nb (space group Im-3m) and α-Ga (space group Cmce).", "Magnetism: no moments. No lower state came from starting with parallel spins.", "Band gap (MS2): none, so it is a metal. The density of states at the Fermi level, averaged over about 0.1 eV, is 0.53 per eV per atom."]}, "run_times": {"this_calculation": ["The learned potential PET-MAD, first guess at the structure, which DFT may not use (16 atoms): 9 s on 4 vCPUs (Intel Xeon).", "VASP, MS2 single point, 3 runs (16 atoms, light settings): from 7.6 min (81 k-points) to 15 min (81 k-points, spin-polarised) on 4 vCPUs (AMD EPYC), summing to 33 min.", "VASP, MS2 single point (16 atoms, 160 k-points): 8.0 min on 16 vCPUs (AMD EPYC).", "The learned potential PET-OMat, finite-difference Hessian to precondition DFT's relaxation (16 atoms): 9 s on 4 vCPUs (Intel Xeon).", "VASP, MS2 relaxation (16 atoms, 81 k-points, 4 steps): 16 min on 16 vCPUs (AMD EPYC).", "VASP, MS2 single point with band energies (16 atoms, 160 k-points, bands at 67 k-points): 16 min on 16 vCPUs (AMD EPYC).", "Together these used 13 vCPU-hours."]}}